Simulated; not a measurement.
{"property": "capture of carriers at a defect's level", "host": "monoclinic HfO₂", "formula": "HfO2", "space_group": "P2_1/c", "defect": "an interstitial O next to an interstitial O", "symbol": "O_i–O_i", "level": "(+2/+1)", "method": "Every value is calculated by DFT, and not measured, in our plane-wave PAW DFT code. Each is under its method's name: the screened hybrid HSE06; DD-r²SCAN, which is r²SCAN with a share of 1/ε∞ = 0.22 of unscreened exact exchange; the middle-range hybrid HISS; or plain r²SCAN, whose gap is too narrow. The cell has 144 sites, on r²SCAN's lattice, with one mean-value k-point and smooth cutoffs centred on 510 eV (HSE06 and HISS) and 540 eV (DD-r²SCAN and r²SCAN). Each charge's start came from a search of many sites, shapes and spins in r²SCAN and HSE06, on an earlier build. HSE06 relaxed those starts. To find two states that a downhill path joins, one charge's structure is then given the other charge and relaxed. Each method relaxed both states at those spins, and followed each along the line through the minima, with closed shells kept unpolarised. Lower electronic states were searched for at both minima's structures, and not at the other points. The points take a looser SCF tolerance than the default, which moved a test's energy by under 0.2 meV. Where the carrier leaves its orbital on the defect, the difference of the two curves is extended as a straight line. Levels have Kumagai and Oba's correction (Phys. Rev. B 89, 195205), and count from that method's own band edges. The ions beyond the cell are added, as a second vibration that a point charge displaces, to the relaxation energies, Huang–Rhys factors, light, barriers and cross-sections. Cross-sections follow Alkauskas, Yan and Van de Walle (Phys. Rev. B 90, 075202), on each method's anharmonic curves. All take HSE06's electron–phonon coupling with the bands within 26 meV of the edge, uncorrected for the cell's charge, and a point charge's Sommerfeld factor at HSE06's harmonic mean mass. That analysis is by our own code. There is no spin–orbit coupling, dispersion term, vibrational entropy or narrowing of the gap by vibrations.", "lab_check": {"result": "This kind missed most of the marks that were set before it was compared with measurements. Only its levels passed. The figures are HSE06's, mostly for Si, Ge and GaN, and no gate oxide or silicon nitride was checked.", "levels": "Passed in HSE06 and DD-r²SCAN, and missed in the other two. 55 of 57 were found, and missed by 0.13 eV on average (10% of the gap), and by up to 0.67. DD-r²SCAN's missed by 0.13, HISS's by 0.18 and r²SCAN's by 0.28. Differences within a host missed by 0.14 eV, which is 90% of their mean size, though those over 0.2 eV had the right sign in 93% of pairs. The only three in oxides (Ga₂O₃ and ZnO) were all about 0.4 eV too shallow (34 to 71% of their depth). HSE06's gaps of GaN and AlN are 8% too narrow, and the other hybrids' 5 to 16% too wide. Oxides' gaps may be further off.", "relaxation_energies": "Missed. 20 were too large by 0.17 eV on average (53% of the measured mean), as an offset and not a factor, and the other hybrids' were larger still. In GaN about 0.07 eV of that comes from how the measured ones are defined. Changes within a host were good to 28%, and those over 0.1 eV had the right sign in 96% of pairs. Ten phonon energies were 37% too low, largely as they leave out the ions beyond the cell.", "light": "Missed. All 16 energies were too low, by 0.45 eV on average (17%; DD-r²SCAN's missed by 12% and HISS's by 11%) and by up to 1.3 in ZnO, though changes over 0.2 eV within a host all had the right sign. Ten widths in GaN were within 11% on average, but their order was unreliable.", "cross_sections": "Missed badly. 30 of 44 got a value. The 16 that release under three times their relaxation energy were off by a median factor of 10, and by up to 10⁵. The other 14 were off by a median factor of about 6,000, and by up to 10¹⁰ or more, nearly all too low, as were all 7 at attractive centres.", "barriers": "Missed. The cross-sections' own had a value for only 11, which missed by 0.02 eV on average, or as much as their size. Of the 16 classical barriers on the curves, 8 were under 0.1 eV, and the rest were 0.12 to 2.3 eV. So a high barrier or a small cross-section here doesn't show that the real capture is slow."}, "known_error": "A random sample, of 69 levels of 25 defects, was repeated in HSE06 in a cell about twice as large, at one k-point. In gaps over 2 eV the levels moved by 0.3% of the gap on average, the relaxation energies by 1.5% of their mean and the barriers by 5% of theirs. In narrower gaps those were 1.3%, 7% and 27%, the last mostly in a few cases. Cross-sections typically moved under twofold, but at worst by over 10⁵ (in Ge). By the later, fuller set of those repeats, about one in nine distances between the minima, and one in seven Huang–Rhys factors, moved by 10% or more. Searching 26 crossings in all coordinates changed their barriers by about 20% of their mean, and lowered 5 by over 0.1 eV. In a small cell, VASP's HSE06 repeated 172 sums of the two relaxation energies to 0.3% of their mean in the wider gaps, and to 0.5% in the narrower. In one more it ended in another electronic state, and was 55% higher. A barrier that rests on an extended curve is rough. Searching 61 defects again, with three times the random moves, found a lower state at 7 of their 183 stable charges (4%).", "definitions": "Q is the mass-weighted distance along the straight line from the higher charge's minimum (x = 0) to the lower's (x = 1). A charge's relaxation energy is its energy at the other's structure above its own minimum. Its phonon energy is from the cell's curvature along Q about that minimum, and its Huang–Rhys factor counts the phonons in its relaxation. A barrier on the curves is the least classical energy at which the two states meet, with the carrier at its band's edge. Tunnelling or a crossing off the line can make a real activation energy far lower, and a repulsive centre's field adds to it. Marcus's is (released − λ)²/4λ, for the mean relaxation energy λ, where the two are within twofold. A capture is inverted if it releases more than the final charge's relaxation energy. Light's energies are vertical ones, between the level and that band's edge. They're given where they lie in the gap and both charges keep the carrier on the defect, and don't show that it glows. A width is at half height, for a Gaussian. It takes one vibration along the line for all those in the cell, and so is narrower than they would give wherever soft and stiff ones both take part. A cross-section is for direct capture by many phonons alone, into one final structure, and is the coefficient over √(3kT/m), with the density-of-states mass. It leaves out capture through excited or hydrogen-like states, other vibrations, Auger capture and light, so a real one can be far larger. The carrier is taken to be in its band, though many oxides trap holes by themselves. A host's atom between the sites, with an empty site beside it, has sometimes just swung aside by about 1 Å, with its bonds whole. A small v is a vacancy.", "notes_with_values_in_HSE06_unless_they_name_another_method": ["In this host HSE06 traps a hole with no defect, about 0.11 eV from its band's edge. So a defect binds one only by as much as its level is deeper than that.", "Some of these results are doubtful; see the notes after them."], "band_gap_eV": {"HSE06": 5.72, "DD-r²SCAN": 6.58, "HISS": 6.58, "r²SCAN": 4.59}, "level_above_valence_band_eV": {"HSE06": 0.98, "DD-r²SCAN": 1.26, "HISS": 1.52, "r²SCAN": 0.07}, "distance_between_the_minima_u½Å": {"HSE06": 4.99, "DD-r²SCAN": 4.99, "HISS": 5.21, "r²SCAN": 4.73}, "longest_move_of_an_atom_Å": {"HSE06": 0.5, "DD-r²SCAN": 0.49, "HISS": 0.52, "r²SCAN": 0.46}, "part_of_each_relaxation_energy_from_ions_beyond_the_cell_eV": 0.28, "states": [{"charge": 2, "net_spin_μB": 0, "structure_in_HSE06": "One O lies between the sites, with 2 O at 1.41 to 1.44 Å and 2 Hf at 2.31 to 2.56 Å. One O lies 0.81 Å from a 3-fold site of O, with 1 O at 1.45 Å and 3 Hf at 2.10 to 2.47 Å. Those two atoms are 3.83 Å apart.", "relaxation_energy_eV": {"HSE06": 1.67, "DD-r²SCAN": 1.77, "HISS": 2.28, "r²SCAN": 0.78}, "phonon_energy_meV": {"HSE06": 50, "DD-r²SCAN": 50, "HISS": 57, "r²SCAN": 38}, "Huang_Rhys_factor": {"HSE06": 32.0, "DD-r²SCAN": 33.0, "HISS": 39.0, "r²SCAN": 17.0}}, {"charge": 1, "net_spin_μB": 1, "structure_in_HSE06": "One O lies between the sites, with 1 O at 1.35 Å and 3 Hf at 2.21 to 2.81 Å. One O lies 0.77 Å from a 3-fold site of O, with 1 O at 1.45 Å and 3 Hf at 2.11 to 2.38 Å. Those two atoms are 3.79 Å apart.", "relaxation_energy_eV": {"HSE06": 4.1, "DD-r²SCAN": 4.23, "HISS": 4.65, "r²SCAN": 3.46}, "phonon_energy_meV": {"HSE06": 26, "DD-r²SCAN": 27, "HISS": 28, "r²SCAN": 26}, "Huang_Rhys_factor": {"HSE06": 150.0, "DD-r²SCAN": 150.0, "HISS": 160.0, "r²SCAN": 130.0}}], "electron_capture": {"reaction": "O_i–O_i(+2) + e⁻ → O_i–O_i(+1)", "centre": "attractive", "energy_released_eV": {"HSE06": 4.73, "DD-r²SCAN": 5.32, "HISS": 5.06, "r²SCAN": 4.52}, "barrier_rests_on_an_extended_curve_in": "HSE06, DD-r²SCAN, HISS and r²SCAN", "barrier_on_the_curves_eV": {"HSE06": 0.05, "HISS": "0.0 to 0.4, by where the extension begins", "r²SCAN": "0.1 to 0.2, by where the extension begins"}, "emitted_light_eV": {"HSE06": 0.64, "DD-r²SCAN": 1.08, "HISS": 0.41, "r²SCAN": 1.06}, "doubts_on_the_cross_section": "In HSE06 and DD-r²SCAN the curves cross close to the minimum at which the coupling was taken, where a coupling that is linear in the move vanishes, so the cross-section may be off tenfold or more, mostly by being too small. An attractive centre often captures much faster through its hydrogen-like states.", "direct_multiphonon_cross_section_at_300_K_cm²": {"HSE06": 1.1e-15, "DD-r²SCAN": 3.5e-16}, "its_range_among_the_hybrids_in_decades": 0.5, "in_HSE06": {"coupling_eV_per_u½Å": 0.031, "coupling_taken_at": "O_i–O_i(+2)", "Sommerfeld_factor_at_300_K": 21.0, "coefficient_at_300_K_cm³_per_s": 1e-08, "cross_section_cm²": {"150 K": 1.7e-15, "450 K": 8.8e-16}, "its_activation_energy_near_300_K_eV": -0.01}}, "hole_capture": {"reaction": "O_i–O_i(+1) + h⁺ → O_i–O_i(+2)", "centre": "repulsive", "energy_released_eV": {"HSE06": 0.98, "DD-r²SCAN": 1.26, "HISS": 1.52, "r²SCAN": 0.07}, "absorbed_light_that_frees_the_carrier_eV": {"HSE06": 5.08, "DD-r²SCAN": 5.5, "HISS": 6.17, "r²SCAN": 3.52}, "direct_multiphonon_cross_section_at_300_K_cm²": {"HSE06": 3.3e-20, "DD-r²SCAN": 8.2e-19, "HISS": 3.7e-20, "r²SCAN": 7.6e-23}, "its_range_among_the_hybrids_in_decades": 1.4, "in_HSE06": {"coupling_eV_per_u½Å": 0.013, "coupling_taken_at": "O_i–O_i(+2)", "Sommerfeld_factor_at_300_K": 0.0014, "coefficient_at_300_K_cm³_per_s": 2.2e-13, "cross_section_cm²": {"150 K": 1.2e-22, "450 K": 4.2e-19}, "its_activation_energy_near_300_K_eV": 0.18}}, "agreement_between_methods": {"the_level_lies": {"in the gap's lower half": "HSE06, DD-r²SCAN, HISS and r²SCAN"}, "the_lower_barrier_on_the_curves_is": {"the electron's": "HSE06", "neither, within 0.05 eV or both too high": "DD-r²SCAN"}, "the_electron's_capture_is": {"inverted": "HSE06, DD-r²SCAN, HISS and r²SCAN"}, "the_hole's_capture_is": {"not inverted": "HSE06, DD-r²SCAN, HISS and r²SCAN"}, "range_of_λ_among_the_hybrids_as_percent_of_its_mean": 19}, "atoms_in_HSE06": {"orbital_that_takes_the_carrier": "By Löwdin's projections at x = 0.4 and one k-point, which can make like atoms differ, it has 40% on O2 (mostly p), 36% on O4 (mostly p) and 7% on O3 (mostly p), and 1% on the half of the atoms that is furthest from the defect.", "bonds_and_near_distances_that_change_most_Å_from_+2_to_+1": ["O4–O2 1.438 → 2.205", "Hf7–O2 3.073 → 2.811", "Hf8–O4 2.359 → 2.128", "Hf6–O4 2.270 → 2.064", "Hf6–O2 2.984 → 3.146", "Hf6–O10 2.081 → 2.213"], "columns": "atom | place at x = 0, in Å from the defect's middle | move to x = 1, in Å | moments at x = 0 and 1, in μB | Bader charges likewise", "nearest_atoms": ["O1 | 0.15 1.74 -0.78 | -0.04 0.05 -0.04 | 0.00 0.00 | -0.72 -0.72", "O2 | -0.15 -1.74 0.78 | 0.10 0.20 0.21 | 0.00 0.54 | -0.15 -0.32", "O3 | 0.16 -0.42 0.38 | 0.00 0.10 0.07 | 0.00 0.15 | -0.68 -0.65", "O4 | -0.17 -2.57 -0.40 | 0.10 -0.33 -0.35 | 0.00 0.16 | -0.72 -1.26", "O5 | -0.50 2.94 -0.28 | -0.02 0.03 0.02 | 0.00 0.00 | -0.73 -0.73", "Hf1 | -1.55 0.95 0.15 | -0.02 0.02 0.01 | 0.00 0.00 | 2.75 2.74", "Hf2 | 1.83 -1.68 -0.41 | -0.18 -0.10 0.01 | 0.00 0.00 | 2.75 2.76", "Hf3 | 1.58 3.55 -0.30 | -0.01 0.00 0.00 | 0.00 0.00 | 2.78 2.77", "O6 | -0.67 -3.70 2.07 | 0.05 0.06 -0.04 | 0.00 0.00 | -1.34 -1.35", "O7 | -0.08 -0.93 3.04 | -0.03 0.08 0.08 | 0.00 0.10 | -1.34 -1.29", "Hf4 | -0.92 3.12 -2.52 | 0.01 -0.01 0.01 | 0.00 0.00 | 2.78 2.78", "O8 | 0.29 1.66 -3.32 | 0.01 0.01 -0.01 | 0.00 0.00 | -1.35 -1.35", "Hf5 | -1.77 -2.08 2.73 | 0.02 0.02 -0.02 | 0.00 0.00 | 2.79 2.79", "O9 | -2.47 -0.58 1.32 | -0.01 0.02 0.01 | 0.00 0.00 | -1.39 -1.39", "Hf6 | -1.43 -4.37 0.18 | 0.09 0.10 -0.06 | 0.00 0.00 | 2.77 2.78", "Hf7 | 1.14 0.56 2.36 | 0.01 0.03 0.02 | 0.00 0.01 | 2.77 2.77", "Hf8 | -0.94 -1.99 -2.55 | 0.03 -0.09 0.03 | 0.00 0.00 | 2.77 2.78", "O10 | -2.45 -5.79 1.31 | 0.01 0.01 0.00 | 0.00 0.00 | -1.39 -1.41"]}, "curves_in_HSE06": {"columns": "x | Q in u½Å | the cell's energy in eV above its own minimum, of O_i–O_i(+2) | of O_i–O_i(+1). Brackets mark a point that the curve leaves out, as one charge's electrons are changing their state there or before it, and a dash one that wasn't obtained.", "points": ["-0.43 | -2.15 | 2.671 | –", "-0.35 | -1.72 | 1.452 | –", "-0.25 | -1.23 | 0.622 | –", "-0.19 | -0.94 | 0.330 | (4.719)", "0.00 | 0.00 | 0.000 | 3.814", "0.20 | 1.00 | 0.189 | 2.164", "0.40 | 2.00 | 0.535 | 1.010", "0.60 | 2.99 | 0.861 | 0.382", "0.80 | 3.99 | 1.138 | 0.085", "1.00 | 4.99 | 1.390 | 0.000", "1.25 | 6.24 | (1.728) | 0.122", "1.56 | 7.78 | (2.281) | 0.599", "1.85 | 9.26 | (3.070) | 1.399", "2.17 | 10.81 | (4.238) | 2.599"]}, "host_crystal": {"primitive_cell_Å": ["5.1136 0.0000 -0.0068", "0.0000 5.1816 0.0000", "-0.8647 0.0000 5.2237"], "supercell_matrix": [[-1, 2, -1], [1, 2, 1], [2, -1, -1]], "nearest_image_Å": 12.4, "means_over_directions_in_r²SCAN": {"optical_permittivity": 4.55, "static_permittivity": 17.6, "mean_longitudinal_optical_phonon_meV": 83}, "masses_of_one_band_and_valley_in_HSE06": {"electron": {"density_of_states": 1.6, "harmonic_mean": 1.3}, "hole": {"density_of_states": 3.1, "harmonic_mean": 2.7}}}, "notes_on_the_results": {"notes_with_values_in_HSE06_unless_they_name_another_method": ["This O_i–O_i(+2) lies 0.16 eV above the lowest that was found at that charge, and so is metastable. The level between the two charges' lowest states is at 1.14 eV from the valence band's edge.", "At the other charge's structure O_i–O_i(+2) has a lower electronic state than the one whose values are given: by 0.19 eV in HSE06 (net spin 0 μB), 0.26 eV in DD-r²SCAN (net spin 0 μB), 0.28 eV in HISS (net spin 0 μB) and 0.15 eV in r²SCAN (net spin 0 μB).", "In HISS the carrier changes its orbital on the defect between the minima. The curves keep to one orbital, so barriers beyond that change are less sure.", "In r²SCAN the relaxation energy of O_i–O_i(+2) is from a calculated point that the curves leave out, where the carrier has partly spread. The extended curve passes above it, at 0.91 eV, since the spreading lowers that point and the extension can overshoot."]}, "run_times": ["HSE06 relaxation and search for lower electronic states in our DFT code, 4 runs (146 atoms): 31 to 44 s each on one H100.", "HSE06 in our DFT code: both charges' relaxations, the points of both curves, and the searches for lower electronic states (146 atoms): 294 s on one H100.", "HSE06 relaxation of the perfect supercell, and band edges in the primitive cell, in our DFT code (144 atoms): 19 s on one H200.", "HSE06 electron–phonon couplings with the band edges in our DFT code (146 atoms): 70 s on one H100.", "DD-r²SCAN in our DFT code: both charges' relaxations, the points of both curves, and the searches for lower electronic states (146 atoms): 340 s on one H100.", "DD-r²SCAN relaxation of the perfect supercell, and band edges in the primitive cell, in our DFT code (144 atoms): 17 s on one H200.", "HISS in our DFT code: both charges' relaxations, the points of both curves, and the searches for lower electronic states (146 atoms): 336 s on one H100.", "HISS relaxation of the perfect supercell, and band edges in the primitive cell, in our DFT code (144 atoms): 49 s on one H200.", "r²SCAN in our DFT code: both charges' relaxations, the points of both curves, and the searches for lower electronic states (146 atoms): 1,650 s on 32 vCPUs (AMD EPYC 9755).", "r²SCAN relaxation of the perfect supercell, and band edges in the primitive cell, in our DFT code (144 atoms): 20 s on 32 vCPUs (AMD EPYC)."]}